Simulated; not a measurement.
{"formula": "KAgRhF6", "space_group": "P312", "property": "a calculation that gave no result", "of": {"calculation": "magnetocrystalline anisotropy", "settings": {"functional": "r2SCAN", "self-consistent": false}}, "method": {"name": "magnetocrystalline anisotropy, for the crystal as relaxed in r²SCAN", "program": "dft"}, "notes": ["The remaining notes are on the crystal's structure and ground state.", "Without a U, r²SCAN can turn an insulating oxide or halide with moments into a metal.", "r²SCAN can give a metal moments that are too large, or that the real one lacks, and can choose the wrong order."], "caution": "The crystal's structure or ground state is in some doubt; see the notes after the results.", "structure": {"cell": {"a": 5.888, "c": 5.193}, "sites": [["K", "1a", 0, 0, 0], ["Ag", "1d", "1/3", "2/3", 0.5], ["Rh", "1f", "2/3", "1/3", 0.5], ["F", "6l", 0.3973, 0.059, 0.707]], "relaxed_in": "r²SCAN", "starting_structure": "a calculated one from the Alexandria database"}, "ground_state": {"method": "r²SCAN", "program": "dft", "energy_above_hull_meV_per_atom": 30, "magnetic_order": "ferromagnetic", "kind_of_order_is_decided_in_this_method": false}, "notes_on_the_results": {"notes": ["The anisotropy is not settled, since the spins' response to spin–orbit coupling could not be solved.", "The remaining notes are on the crystal's structure and ground state.", "The magnetic order is undecided, since the lowest states are too close to rank with confidence.", "The Rh ions lie on a symmetry axis and, by a rough count from the net moment, may have their d level partly filled. Uniform strains that split it led to no clearly lower state, but no run started from a Jahn–Teller distortion that alternates from ion to ion. So r²SCAN could have missed a gap that needs such a distortion, or an order of the orbitals or charges.", "The ground state leaves out spin–orbit coupling, which is strong on Rh, and can change or remove the moments, and with them the order and any gap."]}, "run_times": {"this_calculation": ["r²SCAN single point with force-theorem magnetic anisotropy, stopped by an error (9 atoms, 7×7×7 k-mesh, spin-polarised): 85 s on 16 vCPUs (Intel Xeon)."]}}